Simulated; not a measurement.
{"formula": "Rb3LaBi2Te6", "space_group": "C2/m", "property": "orbital make-up of the electronic states", "method": {"name": "r²SCAN+rVV10, with Löwdin's projections of the states", "program": "our DFT code", "known_error": "In our tests on 61 crystals, our DFT code and VASP agreed within 0.05 eV on a centre and 1 point on a share nine times in ten, but another choice of orbitals often changes a share by 10 to 60% of itself, and typically moves a centre by 0.1 eV, or by 0.3 for an early metal's d and 0.7 for a metal's p."}, "notes": ["Our DFT code projects the states on free atoms' orbitals, made orthogonal by Löwdin's method, and our own script averages over energy, so counts and shares are approximate.", "A shell's centre is the mean energy of the middle 80% of its filled states, over all its element's atoms, and its marks are the means around their 10% and 90% points. Its count includes its share of the bonds, so a formally empty shell has one too.", "Energies are from the valence-band top, and states are counted down to −12 eV, or −17 for Rb 4p, La 5d, Bi 6s, Bi 6p, Te 5s and Te 5p. A shell may have gaps between its marks, so its centre is a mean and needn't be a level. Weight in a distant band can pull a mark far out, and the centre too.", "The shares of the highest filled and the lowest empty state are means over any states that are degenerate with them. Those within 0.3 eV can differ, since a flatter band nearby can outweigh that state.", "The rest of the states lies in shells that aren't named, such as most elements' outer s, or in no orbital, as between the atoms. Most metals' empty p shells aren't projected on, so their neighbours' counts and shares take in part of that weight.", "The d shell of La is wide enough to take in part of the neighbours' states, so its weight in the filled states can be too high.", "The f shell of La is empty in the free atom, so its count is mixed in from other states, and its weight in the filled states depends much on the projection.", "r²SCAN puts the empty f levels of La too low, so their share of the lowest empty states can be too high.", "These states are calculated without spin–orbit coupling, which would split Bi 6p, Rb 4p and Te 5p.", "The remaining notes are on the crystal's structure and ground state.", "Without spin–orbit coupling, the gap in r²SCAN+rVV10 of a compound of Pb, Bi or Po can be far wider than the real one, as it is in PbTe and Bi₂Te₃.", "With spin–orbit coupling a gap in r²SCAN+rVV10 is usually too narrow, so it needn't be nearer the real one than the gap without."], "structure": {"cell": {"a": 7.999, "b": 13.856, "c": 8.869, "beta": 107.52}, "sites": [["Rb", "2a", 0, 0, 0], ["Rb", "4g", 0, 0.3352, 0], ["La", "2d", 0, 0.5, 0.5], ["Bi", "4h", 0, 0.167, 0.5], ["Te", "4i", 0.2278, 0, 0.7063], ["Te", "8j", 0.2397, 0.3295, 0.7072]], "relaxed_in": "r²SCAN+rVV10", "starting_structure": "a calculated one from the Alexandria database"}, "values": {"filled_shells": {"Rb 4p": {"electrons_per_atom": 6.0, "centre_eV": -10.75, "lower_mark_eV": -10.9, "upper_mark_eV": -10.4}, "La 5d": {"electrons_per_atom": 1.8, "centre_eV": null, "lower_mark_eV": null, "upper_mark_eV": -0.4}, "La 4f": {"electrons_per_atom": 0.2, "centre_eV": -0.48, "lower_mark_eV": -2.8, "upper_mark_eV": -0.1}, "Bi 6s": {"electrons_per_atom": 2.0, "centre_eV": -10.05, "lower_mark_eV": -11.7, "upper_mark_eV": -3.9}, "Bi 6p": {"electrons_per_atom": 2.5, "centre_eV": null, "lower_mark_eV": null, "upper_mark_eV": -1.6}, "Te 5s": {"electrons_per_atom": 1.8, "centre_eV": -9.62, "lower_mark_eV": -11.2, "upper_mark_eV": -8.1}, "Te 5p": {"electrons_per_atom": 4.7, "centre_eV": -1.1, "lower_mark_eV": -2.8, "upper_mark_eV": -0.2}}, "shares_within_0.3_eV_of_the_valence_band_top_percent": {"Te 5p": 89, "Bi 6s": 5, "La 5d": 2, "La 4f": 2, "Bi 6p": 1, "the rest": 2}, "shares_within_0.3_eV_of_the_conduction_band_bottom_percent": {"Bi 6p": 49, "Te 5p": 21, "La 5d": 9, "Te 5s": 6, "La 4f": 4, "the rest": 11}, "shares_of_the_highest_filled_state_percent": {"Te 5p": 88, "Bi 6s": 9, "La 4f": 2, "the rest": 2}, "shares_of_the_lowest_empty_state_percent": {"Bi 6p": 50, "Te 5p": 22, "Te 5s": 11, "La 4f": 3, "the rest": 14}}, "ground_state": {"method": "r²SCAN+rVV10", "program": "our DFT code", "energy_above_hull_meV_per_atom": 7, "magnetic_order": "none"}, "notes_on_the_results": {"notes": ["Part of La 5d lies far down, among the s bands, which pull its lower mark down to −8.5 eV, and can pull its centre too, which comes out at −1.89 eV, so neither is given as a value.", "Part of Bi 6p lies far down, among the s bands, which pull its lower mark down to −7.9 eV, and can pull its centre too, which comes out at −2.87 eV, so neither is given as a value.", "The highest energy at which Rb 4p holds most of the states is −10.59 eV, with no empty range between that and the next filled states."]}, "run_times": {"this_property": ["Our DFT code, r²SCAN+rVV10 single point with density of states (12 atoms, 48 k-points, 567-point k-mesh for the density of states): 79 s on 16 vCPUs (Intel Xeon)."]}}